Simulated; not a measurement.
{"fragment": "CH3C(CH2)OH", "formula": "C3H6O", "face": "Ru(10-15)", "about": "Part of a network of reactions for the thermal atomic layer deposition of Ru on itself. The slab was cut from the crystal at rev-vdW-DF2's lattice (a = 2.711, c = 4.276 Å), and is 7.2 Å thick, with its lowest 50% of atoms held. It has narrow (0001) terraces, between steps of both close-packed sorts. In rev-vdW-DF2's tests of this slab with Cl, CO and an adatom, a finer k-mesh than the energies' moved an energy of adsorption by up to 0.01 eV (0.6%), a wider cell (where the site was the same) by 0.01 eV (0.6%), and more held layers by 0.13 eV (7.0%), where the percentages are of those energies' mean size.", "method": "Plane-wave PAW DFT. rev-vdW-DF2 made the structures and vibrations, from starts that learned potentials proposed, and r²SCAN+rVV10, optB88-vdW and RPBE are single points on those structures. optB88-vdW is close kin to rev-vdW-DF2, so their agreement shows little, and RPBE has no dispersion, so it binds large fragments too weakly. A star marks what is adsorbed. Each fragment is alone in its cell on a clean face, where a film that grows is crowded and rough. Energies are electronic, with no zero-point energy unless they say so. The slab is Ru80, with its lowest 40 atoms held, in a cell of 1.35 nm² by 25 Å, with a dipole correction. Its k-mesh is 2×2 shifted for structures and 3×3 for energies, which are extrapolated from a Gaussian smearing of 0.2 eV. Each energy had a search for lower electronic states. rev-vdW-DF2's also tested for a magnet, and the other methods have spin only where it found one. Free molecules and solids were relaxed in rev-vdW-DF2 too, in cells and meshes of their own, and each method has one cutoff for them and the slab. Atoms count as bonded within 1.22 times the sum of their covalent radii plus 0.1 Å, and hollows of different stacking aren't told apart. Wavenumbers are with the slab held still, so by the reduced mass the stretch of a bond to one of its atoms is too low, by up to about half where that atom is much the lighter.", "search": "The learned potential PET-MAD relaxed 112 starts, which were made by docking it at random sites. It then tried 64 changes to the lowest. Another learned potential relaxed 144 more starts. DFT relaxed 5 of the proposed structures.", "known_errors": ["Against 9 binding energies of H, O and small molecules on Ru, Rh and Ir, derived from measurements, the mean absolute error was 0.33 eV (29% of the mean size) in rev-vdW-DF2, 0.49 (43%) in r²SCAN+rVV10, 0.33 (29%) in optB88-vdW and 0.29 (25%) in RPBE. In rev-vdW-DF2, all of them were too strong. RPBE's error is mostly that of NH₃ and two alkanes, which it binds too weakly or not at all. In rev-vdW-DF2, 7 differences between them of over 0.2 eV (0.61 on average) were 25% off, and 100% had the right sign. So rev-vdW-DF2 missed our pass mark (0.2 eV and 25%, with differences under 50% off and 85% right in sign). Trends between faces are barely tested. No measured case had a halogen, a precursor or a large ligand, or was on Mo or a compound.", "A random 75 early fragments were searched again, about three times as hard and from another seed. In rev-vdW-DF2 that found a state over 0.1 eV lower (3% of a mean formation energy) in 6 of them, by at most 0.8 eV. The larger ones among them had had about 50 to 65 starts on PET-MAD, where later ones have 112."], "adsorption_energy_eV": {"reaction": "CH3C(CH2)OH(g) → CH3C(CH2)OH*", "rev-vdW-DF2": -1.94, "r²SCAN+rVV10": -2.23, "optB88-vdW": -1.93, "RPBE": -0.87, "range": "1.36 eV, 78% of their mean size (0.30 eV without RPBE)", "signs": "agree"}, "formation_energy_eV": {"reaction": "3 CH4(g) + H2O(g) → CH3C(CH2)OH* + 4 H2(g)", "rev-vdW-DF2": 1.4, "r²SCAN+rVV10": 1.5, "optB88-vdW": 1.38, "RPBE": 2.85, "range": "1.47 eV, 82% of their mean size (0.12 eV without RPBE)", "signs": "agree"}, "desorption": {"about": "Whole, by detailed balance with an ideal gas, assuming that every collision sticks with no barrier, on 15 sites a nm². It may react sooner. The adsorbate's atoms vibrate harmonically on a rigid slab, with imaginary modes and those under 50 cm⁻¹ raised to that, which understates the entropy of what is loosely bound.", "°C": [200, 300, 400], "rev-vdW-DF2_zero_point_change_on_adsorbing_eV": 0.01, "free_energy_of_adsorption_at_10_Pa_eV": {"rev-vdW-DF2": [-0.62, -0.35, -0.08], "r²SCAN+rVV10": [-0.9, -0.63, -0.37], "optB88-vdW": [-0.6, -0.33, -0.06], "RPBE": [0.46, 0.73, 0.99]}, "log10_rate_constant_per_s": {"rev-vdW-DF2": [-2.5, 0.9, 3.4], "r²SCAN+rVV10": [-5.6, -1.6, 1.2], "optB88-vdW": [-2.4, 1.1, 3.5], "RPBE": [8.9, 10.4, 11.4], "range": [14.5, 12.0, 10.2], "range_without_RPBE": [3.2, 2.7, 2.3]}}, "in_rev-vdW-DF2": {"bonded": "C to 1 Ru (×2); O to 1 Ru", "bonds_to_the_slab_Å": {"C1–Ru(s)": [2.17], "C4–Ru(s)": [2.16], "O9–Ru(s)": [2.24]}, "own_bonds_Å": {"C1–C4": 1.42, "C4–C5": 1.5, "C4–O9": 1.45}, "bader_charge_e": -0.16, "bader_charges_e": {"C1": -0.14, "C4": 0.28, "C5": 0.03, "O9": -1.04}, "work_function_eV": {"clean": 4.87, "with_it": 4.48}, "d_band_centre_of_the_bonded_atoms_when_clean_eV": -1.32, "largest_move_of_a_slab_atom_Å": 0.06, "wavenumbers_cm-1": "68 77 109 190 234 265 364 378 430 507 590 664 733 852 895 962 1009 1140 1153 1345 1360 1406 1420 1465 2899 2956 3018 3022 3102 3464", "poses_and_their_eV_above_it_on_the_structures_mesh": [["C to 1 Ru (×2); O to 1 Ru", 0.0], ["C to 1 Ru (×2); O to 1 Ru", 0.04], ["C to 1 Ru (×2); O to 1 Ru", 0.08], ["C to 2 Ru; H to 1 Ru; C to 1 Ru; O to 1 Ru", 0.19], ["C to 2 Ru; C to 1 Ru", 0.41]], "structure_Å": "C1 0.00 0.00 2.01; H2 0.23 -0.96 2.47; H3 0.73 0.79 2.19; C4 -1.37 0.33 1.83; C5 -2.52 -0.46 2.36; H6 -2.71 -0.19 3.41; H7 -2.29 -1.54 2.31; H8 -3.44 -0.30 1.77; O9 -1.63 1.76 1.83; H10 -2.59 1.88 1.63; Ru(s) -0.52 -0.18 -0.09; Ru(s) -0.81 2.48 -0.13"}, "run_times": ["a search for a fragment's poses with the learned potential PET-MAD (90 atoms): 668 s on 16 vCPUs (Intel Xeon).", "relaxations with a learned potential, and not DFT (90 atoms): 29 s on one shared H100.", "rev-vdW-DF2 relaxation of a slab, 6 runs (80 to 90 atoms): 45 to 562 s each on 16 vCPUs (AMD EPYC, Intel Xeon).", "rev-vdW-DF2 single point on a slab, with a search for lower electronic states, 3 runs (80 to 90 atoms): 31 to 561 s each on 16 vCPUs (AMD EPYC).", "r²SCAN+rVV10 single point on a slab, with a search for lower electronic states, 2 runs (80 to 90 atoms): 170 to 286 s each on 16 vCPUs (AMD EPYC).", "optB88-vdW single point on a slab, with a search for lower electronic states, 2 runs (80 to 90 atoms): 45 to 137 s each on 16 vCPUs (AMD EPYC, Intel Xeon).", "RPBE single point on a slab, with a search for lower electronic states, 2 runs (80 to 90 atoms): 39 to 58 s each on 16 vCPUs (AMD EPYC).", "rev-vdW-DF2 force constants of an adsorbate by finite differences in the DFT code, 2 runs (90 atoms): 865 to 1,607 s each on 16 vCPUs (AMD EPYC, Intel Xeon)."]}